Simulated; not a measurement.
{"material": "amorphous SiO₂/largely crystalline HfO₂ with an oxide layer of Te, at 10.9×10¹⁴ cations/cm²", "family": "thinner and thicker dipole layers between amorphous silica and largely crystalline hafnia", "design": {"dopant": "Te", "codopant": null, "share": 50, "cations": 12}, "added_cations_1e14_per_cm2": {"Te": 10.88}, "method": "Learned potentials made this structure. NEP89 quenched the two films, and PET-MAD relaxed them, and then, with every mass set to 25 u, melted the middle of the stack at 5000 K, held it at 3200 K for 4.5 ps, cooled it to 1400 K in 9 ps and then to 100 K, and relaxed it. r²SCAN at 500 eV (PAW, Γ point, dipole correction) then relaxed it for up to 12 steps, towards 0.12 eV/Å. Atoms tagged 0 stayed where the potentials put them, and those tagged 2 moved as one body. The undoped stacks' and crystalline oxides' values were calculated beforehand in the DFT code, with the same PAW files. A threshold shift is the vacuum step of a blank, which is the same stack with a layer of HfO₂, less this stack's. The blank's layer has as many cations as this one. What HSE06 adds to the blank is taken from a blank with eight. No cell was tested for whether bonds still join the silica to the hafnia.", "check_against_measurements": "At this dose the method failed its check. With La, Al and Y, mean shifts from the blank were 0.37 V off, where predicting no shift gives 0.29, though the three came out in the measured order. From the stack with no layer, which wasn't the check's zero, they were 0.20 V off. The measured values were interpolated or scaled from other doses, and the other elements and quantities are unchecked at this one. No measured shift was compared for Te.", "limits": "There is no silicon channel, gate metal or fixed charge, and the layer was put at the interface by hand. The potentials have no explicit long-range electrostatics. PET-MAD's energies favour large dipoles more than r²SCAN's do, so it probably exaggerates differences between layers. The slab's free faces can set its gap. The melt's height is fixed by an assumed volume for each oxide, which the added thickness mostly repeats.", "note": "This is one small glass. Its step scatters from glass to glass by 0.6 to 1.2 V, depending on the layer, so only the mean of many is a prediction. A state's shares are as the DFT code divides it among the atoms, and another division would give other shares.", "zero_of_the_shifts": "The blank only adds HfO₂ to HfO₂, which should shift nothing, yet its vacuum step lies 0.41 ± 0.05 V from that of the stack with no layer, for an unknown cause. So the zero of these shifts is unsure by about that much, and those from the blank were mostly more negative than the measured ones.", "threshold_shift_of_all_cells_V": {"mean": -0.941, "standard_error": 0.08, "cells": 128, "mean_from_the_stack_with_no_layer": -0.531}, "r2SCAN": {"vacuum_step_hafnia_less_silica_eV": -0.231, "slab_gap_eV": 2.824, "highest_filled_state_shares": {"O": 0.71, "Si": 0.0, "Hf": 0.01, "Te": 0.28}, "lowest_empty_state_shares": {"O": 0.43, "Si": 0.04, "Hf": 0.0, "Te": 0.53}, "threshold_shift_V": -1.026, "largest_force_left_eV_per_angstrom": 0.119, "dopants": {"Te": {"effective_coordination_number": 3.22, "oxygen_bond_angstrom": 1.92, "share_of_its_oxygens_on_Si": 0.17, "share_of_its_oxygens_on_Hf": 0.33}}, "Si_O_Si_bridges": 46, "oxygens_on_one_Si": 5, "O_O_bonds": 0}, "HSE06_on_that_structure": {"vacuum_step_hafnia_less_silica_eV": -0.228, "slab_gap_eV": 3.639}, "structure_from_the_learned_potentials": {"cell_angstrom": [10.5, 10.5, 32.0], "elements": "O Si Si O O Si Si O O Si O O Si O O O O O Si O O O O O O O O O Si O O Si O O O Si Si O O O Si O O O Si O O Si O O Si Si Si O Si O O O O Si O O Si Si Si O Si Si O O O O Hf Hf O Hf Hf O O O Hf Hf O O O O O O O O O O Hf O O O Hf Hf Hf O O O O O O Hf O Hf O O O O O O O O O Hf Hf Hf O O O Hf O O O Hf O O Hf Hf Hf O O Hf O O Hf O O Hf O Hf O O O Te Te O Te O Te Te Te Te Te O O O O O Te O O O O O O O Te O O O Te O O O Te O", "tags": "100010111110100100110000101010101110111100001000010111000110101000100110121112112212122212122221121221112221121211222221211111121211212222111122111111111111111111111111111111111111", "positions_angstrom": [[10.242, 0.076, 10.108], [2.773, 7.508, 6.228], [5.548, 6.995, 7.032], [3.584, 1.217, 7.973], [2.499, 1.678, 10.368], [3.217, 6.475, 8.738], [10.204, 5.05, 10.812], [2.58, 2.953, 12.728], [4.243, 10.248, 10.129], [4.433, 9.988, 11.735], [7.654, 2.658, 9.3], [2.497, 7.604, 7.827], [2.317, 1.558, 11.989], [8.548, 8.969, 6.07], [0.393, 4.509, 6.806], [10.388, 8.993, 12.28], [6.854, 7.806, 7.544], [10.115, 5.268, 9.169], [3.829, 1.217, 9.551], [3.886, 8.563, 12.167], [9.142, 8.653, 8.64], [6.147, 5.694, 6.27], [2.276, 0.732, 5.84], [8.913, 0.657, 7.607], [1.152, 4.579, 11.348], [10.33, 0.14, 5.463], [0.818, 1.006, 12.314], [8.212, 4.478, 7.514], [10.185, 0.001, 11.745], [4.796, 1.503, 5.69], [9.106, 4.02, 11.483], [2.027, 4.667, 6.76], [3.184, 6.684, 10.299], [8.692, 0.346, 12.272], [5.048, 2.199, 9.984], [0.05, 9.358, 9.06], [6.133, 3.272, 9.497], [0.555, 6.831, 15.843], [6.008, 10.323, 12.121], [3.49, 0.565, 12.526], [6.69, 4.342, 6.971], [7.545, 0.778, 5.346], [4.416, 7.71, 6.076], [2.776, 3.269, 6.35], [7.274, 0.682, 11.556], [5.593, 3.934, 8.113], [2.401, 5.958, 5.792], [9.656, 5.201, 7.622], [9.346, 6.672, 7.011], [7.112, 2.274, 11.925], [8.824, 0.057, 6.075], [2.117, 4.496, 12.675], [0.561, 7.749, 11.497], [0.855, 8.272, 9.972], [1.202, 10.078, 6.168], [2.55, 5.073, 8.248], [4.798, 6.534, 8.392], [8.547, 2.84, 14.056], [4.521, 6.742, 17.742], [6.364, 1.635, 6.104], [5.323, 6.796, 11.933], [6.475, 1.238, 7.686], [8.064, 3.427, 12.646], [3.366, 1.736, 6.457], [7.773, 1.135, 8.669], [0.888, 9.844, 7.758], [3.467, 6.968, 11.879], [8.456, 7.984, 7.336], [6.737, 3.186, 5.858], [3.83, 4.218, 16.134], [7.458, 0.251, 9.985], [1.851, 8.677, 5.574], [4.647, 3.241, 22.525], [4.611, 2.205, 26.228], [8.139, 1.759, 21.049], [8.115, 3.151, 22.555], [1.093, 8.341, 22.517], [2.86, 1.056, 26.652], [9.569, 8.257, 17.626], [3.565, 9.312, 17.288], [2.858, 10.122, 25.124], [6.363, 10.12, 25.122], [4.763, 7.104, 20.563], [4.61, 3.458, 24.646], [6.279, 7.294, 22.654], [6.363, 8.748, 26.593], [9.861, 8.747, 26.604], [8.122, 8.71, 24.641], [6.652, 0.716, 19.126], [2.858, 6.309, 26.653], [8.153, 6.955, 21.062], [4.611, 0.733, 24.837], [9.858, 4.867, 25.128], [8.11, 5.985, 24.833], [6.362, 1.056, 26.651], [1.078, 4.335, 16.811], [8.089, 8.403, 22.518], [4.61, 7.455, 26.224], [2.813, 5.743, 21.17], [1.102, 8.709, 24.641], [8.113, 3.46, 24.644], [9.917, 9.83, 22.933], [6.342, 9.851, 22.971], [6.361, 2.073, 22.778], [1.11, 0.736, 24.835], [2.857, 4.868, 25.131], [4.609, 5.982, 24.838], [1.12, 3.067, 22.591], [8.099, 4.418, 20.948], [6.362, 3.497, 26.599], [2.835, 4.623, 22.954], [8.113, 0.736, 24.832], [2.447, 5.374, 19.092], [1.046, 6.859, 21.09], [1.109, 3.458, 24.648], [2.856, 8.748, 26.592], [6.36, 6.307, 26.651], [8.113, 2.203, 26.226], [6.36, 4.869, 25.128], [6.414, 5.784, 21.193], [4.612, 8.708, 24.641], [6.418, 4.61, 22.95], [2.796, 9.845, 22.871], [6.405, 0.639, 21.256], [9.852, 7.316, 22.858], [9.843, 2.04, 22.83], [9.845, 4.57, 22.978], [8.112, 7.455, 26.224], [2.969, 7.311, 22.565], [9.856, 3.495, 26.602], [9.784, 0.588, 21.301], [3.005, 0.687, 21.296], [1.107, 7.456, 26.225], [1.306, 4.77, 14.085], [9.857, 6.304, 26.653], [9.861, 10.117, 25.126], [9.86, 1.052, 26.653], [1.108, 5.984, 24.837], [4.641, 8.462, 22.512], [8.06, 9.731, 21.02], [1.144, 4.329, 21.029], [9.839, 5.823, 21.363], [2.86, 3.498, 26.604], [1.11, 2.202, 26.23], [4.669, 9.756, 20.949], [2.581, 0.299, 19.304], [4.652, 1.806, 20.979], [7.313, 1.428, 15.117], [4.427, 2.78, 17.153], [4.628, 4.631, 21.058], [8.281, 4.612, 18.612], [5.965, 10.434, 16.063], [8.077, 10.349, 18.238], [1.424, 9.426, 18.898], [9.103, 7.223, 16.196], [4.18, 10.002, 15.64], [1.987, 5.571, 15.706], [3.596, 1.384, 16.137], [4.702, 7.93, 15.15], [2.895, 2.779, 18.431], [0.791, 9.459, 20.746], [2.77, 8.079, 19.421], [5.615, 6.63, 16.148], [2.928, 2.1, 22.807], [9.821, 5.501, 19.255], [6.072, 4.51, 10.532], [6.997, 7.735, 16.757], [9.942, 6.545, 11.417], [3.413, 5.462, 12.628], [8.587, 5.45, 16.841], [4.624, 8.291, 18.946], [7.158, 4.803, 12.954], [6.213, 2.783, 15.677], [9.67, 0.453, 19.096], [6.849, 5.954, 11.443], [6.772, 5.627, 19.057], [1.839, 7.266, 12.305], [8.375, 1.179, 16.726], [1.375, 3.895, 18.741], [1.115, 1.558, 21.13]]}, "structure_after_r2SCAN": {"cell_angstrom": [10.5, 10.5, 32.0], "elements": "O Si Si O O Si Si O O Si O O Si O O O O O Si O O O O O O O O O Si O O Si O O O Si Si O O O Si O O O Si O O Si O O Si Si Si O Si O O O O Si O O Si Si Si O Si Si O O O O Hf Hf O Hf Hf O O O Hf Hf O O O O O O O O O O Hf O O O Hf Hf Hf O O O O O O Hf O Hf O O O O O O O O O Hf Hf Hf O O O Hf O O O Hf O O Hf Hf Hf O O Hf O O Hf O O Hf O Hf O O O Te Te O Te O Te Te Te Te Te O O O O O Te O O O O O O O Te O O O Te O O O Te O", "tags": "100010111110100100110000101010101110111100001000010111000110101000100110121112112212122212122221121221112221121211222221211111121211212222111122111111111111111111111111111111111111", "positions_angstrom": [[10.243, 0.09, 10.087], [2.773, 7.508, 6.228], [5.548, 6.995, 7.032], [3.584, 1.217, 7.973], [2.494, 1.728, 10.337], [3.217, 6.475, 8.738], [10.227, 5.072, 10.806], [2.566, 2.985, 12.718], [4.248, 10.273, 10.088], [4.44, 10.019, 11.693], [7.666, 2.662, 9.282], [2.497, 7.604, 7.827], [2.314, 1.605, 11.959], [8.548, 8.969, 6.07], [0.393, 4.509, 6.806], [10.394, 9.031, 12.265], [6.854, 7.806, 7.544], [10.115, 5.268, 9.169], [3.83, 1.248, 9.547], [3.904, 8.595, 12.111], [9.142, 8.653, 8.64], [6.147, 5.694, 6.27], [2.276, 0.732, 5.84], [8.913, 0.657, 7.607], [1.189, 4.601, 11.281], [10.33, 0.14, 5.463], [0.82, 1.041, 12.282], [8.212, 4.478, 7.514], [10.186, 0.036, 11.727], [4.796, 1.503, 5.69], [9.121, 4.05, 11.463], [2.027, 4.667, 6.76], [3.181, 6.694, 10.293], [8.695, 0.387, 12.247], [5.053, 2.221, 9.989], [0.05, 9.358, 9.06], [6.148, 3.28, 9.496], [0.338, 6.99, 15.54], [6.003, 10.372, 12.097], [3.493, 0.606, 12.46], [6.69, 4.342, 6.971], [7.545, 0.778, 5.346], [4.416, 7.71, 6.076], [2.776, 3.269, 6.35], [7.274, 0.725, 11.546], [5.593, 3.934, 8.113], [2.401, 5.958, 5.792], [9.656, 5.201, 7.622], [9.346, 6.672, 7.011], [7.116, 2.326, 11.873], [8.824, 0.057, 6.075], [2.111, 4.531, 12.644], [0.572, 7.776, 11.505], [0.86, 8.281, 9.969], [1.202, 10.078, 6.168], [2.55, 5.073, 8.248], [4.798, 6.534, 8.392], [8.512, 2.89, 14.023], [4.371, 7.024, 17.575], [6.364, 1.635, 6.104], [5.322, 6.798, 11.912], [6.475, 1.238, 7.686], [8.059, 3.484, 12.617], [3.366, 1.736, 6.457], [7.773, 1.135, 8.669], [0.888, 9.844, 7.758], [3.481, 6.996, 11.872], [8.456, 7.984, 7.336], [6.737, 3.186, 5.858], [3.605, 4.403, 15.819], [7.454, 0.258, 9.98], [1.851, 8.677, 5.574], [4.492, 3.561, 22.238], [4.461, 2.521, 25.936], [7.984, 2.065, 20.781], [7.964, 3.458, 22.277], [0.937, 8.639, 22.239], [2.71, 1.372, 26.36], [9.484, 8.481, 17.406], [3.326, 9.522, 17.044], [2.708, 10.438, 24.833], [6.214, 10.437, 24.831], [4.634, 7.437, 20.29], [4.461, 3.774, 24.354], [6.129, 7.599, 22.37], [6.213, 9.064, 26.301], [9.711, 9.063, 26.312], [7.972, 9.026, 24.35], [6.474, 1.009, 18.877], [2.709, 6.625, 26.362], [8.002, 7.26, 20.775], [4.461, 1.049, 24.546], [9.708, 5.183, 24.837], [7.96, 6.302, 24.542], [6.212, 1.372, 26.359], [0.862, 4.552, 16.618], [7.94, 8.707, 22.23], [4.46, 7.771, 25.933], [2.652, 6.052, 20.875], [0.953, 9.025, 24.35], [7.963, 3.776, 24.353], [9.764, 10.132, 22.641], [6.197, 10.158, 22.681], [6.203, 2.389, 22.51], [0.96, 1.052, 24.544], [2.707, 5.185, 24.84], [4.459, 6.299, 24.547], [0.97, 3.364, 22.317], [7.946, 4.716, 20.647], [6.212, 3.813, 26.308], [2.679, 4.937, 22.66], [7.963, 1.052, 24.541], [2.239, 5.642, 18.805], [0.887, 7.16, 20.812], [0.96, 3.774, 24.357], [2.706, 9.064, 26.301], [6.211, 6.624, 26.36], [7.963, 2.519, 25.935], [6.211, 5.186, 24.836], [6.264, 6.093, 20.901], [4.462, 9.024, 24.35], [6.275, 4.924, 22.65], [2.636, 10.154, 22.583], [6.244, 0.962, 20.994], [9.697, 7.619, 22.571], [9.694, 2.343, 22.551], [9.689, 4.878, 22.683], [7.962, 7.771, 25.932], [2.823, 7.621, 22.264], [9.706, 3.811, 26.311], [9.639, 0.9, 21.022], [2.862, 1.0, 21.024], [0.957, 7.772, 25.934], [1.211, 4.862, 13.965], [9.708, 6.62, 26.362], [9.711, 10.433, 24.835], [9.71, 1.368, 26.362], [0.958, 6.3, 24.546], [4.492, 8.766, 22.239], [7.908, 10.033, 20.717], [1.003, 4.623, 20.753], [9.684, 6.13, 21.073], [2.71, 3.814, 26.312], [0.96, 2.518, 25.939], [4.51, 10.068, 20.676], [2.427, 0.581, 19.033], [4.503, 2.129, 20.699], [7.132, 1.55, 14.966], [4.223, 2.995, 16.862], [4.471, 4.956, 20.772], [8.122, 4.857, 18.356], [5.747, 10.644, 15.92], [7.908, 10.602, 18.078], [1.281, 9.71, 18.631], [8.945, 7.482, 15.988], [3.987, 10.205, 15.428], [1.809, 5.776, 15.549], [3.375, 1.574, 15.914], [4.559, 8.118, 14.984], [2.766, 3.08, 18.182], [0.624, 9.75, 20.458], [2.618, 8.39, 19.212], [5.488, 6.868, 16.019], [2.782, 2.407, 22.527], [9.679, 5.725, 18.973], [6.117, 4.55, 10.483], [6.857, 7.996, 16.571], [9.966, 6.563, 11.422], [3.409, 5.491, 12.606], [8.404, 5.715, 16.595], [4.459, 8.616, 18.706], [7.16, 4.865, 12.903], [5.998, 2.935, 15.336], [9.505, 0.774, 18.846], [6.847, 5.995, 11.408], [6.623, 5.889, 18.773], [1.86, 7.326, 12.307], [8.146, 1.43, 16.59], [1.201, 4.128, 18.524], [0.97, 1.866, 20.848]]}, "run_times": ["melt and quench of 2 cells with the learned potential PET-MAD, 64 runs (180 atoms): 2,871 to 10,060 s each on 4 vCPUs (AMD EPYC, Intel Xeon).", "r²SCAN relaxation, 128 runs (180 atoms): 181 to 1,734 s each on 16 vCPUs (AMD EPYC, Intel Xeon).", "HSE06 single point, 4 runs (180 atoms): 1,315 to 2,470 s each on 16 vCPUs (Intel Xeon)."]}